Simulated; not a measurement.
{"formula": "TaMo2Cr", "space_group": "F-43m", "property": "optical response and colour of a metal", "method": {"name": "r²SCAN", "program": "dft", "known_error": "In our tests on 21 metals, its reflectance near 633 nm missed the measured one by 4 percentage points in the median, but by 19 to 28 in copper, TiN and AuAl₂, and in an earlier test by 38 in VN."}, "notes": ["The spectrum is that of independent particles, without local fields or spin–orbit coupling. The free electrons' damping isn't calculated, but taken as 0.1 eV. The transitions between bands are smeared by 0.1 eV, and their lifetimes, which would smooth peaks and dips, are left out.", "A reflectance is a flat surface's at normal incidence, and the colour is that of its mirror reflection in daylight. They and ε are means over polarisations. The film is free-standing and has that mean ε, and the sunlight is AM1.5G. The sphere is far smaller than the wavelength, and a value for a range is a mean over photon energy.", "These are the figures of the magnetic order that is given, and can change much with that order. The plasma energy and colour can be far off if the moments are false.", "The lowest plasmon is taken as the first energy at which ε₁ rises through zero with an ε₂ under 2, or under 5 if that zero is sharp. The strongest peak of energy loss can lie far higher. Over 8 eV ε₁ often grazes zero, so the plasmon can be many eV wide, and another zero could have counted. Its energy hasn't been tested against measurement.", "The remaining notes are on the crystal's structure and ground state.", "r²SCAN puts the magnetic metals Cr, Fe and Co too low in energy beside many of their compounds, so one that has been made can seem unstable, most of all where that element is among its competing phases."], "caution": "The crystal's structure or ground state is in some doubt; see the notes after the results.", "structure": {"cell": {"a": 6.234}, "sites": [["Ta", "4a", 0, 0, 0], ["Mo", "4b", 0.5, 0.5, 0.5], ["Mo", "4c", 0.25, 0.25, 0.25], ["Cr", "4d", 0.75, 0.75, 0.75]], "relaxed_in": "r²SCAN", "starting_structure": "a calculated one from the Open Quantum Materials Database"}, "values": {"unscreened_plasma_energy_of_free_electrons_eV": 6.4, "lowest_plasmon_eV": 11.16, "interband_onset_eV": null, "reflectance_percent": {"450 nm": 60, "550 nm": 58, "633 nm": 59, "650 nm": 59}, "permittivity_at_633_nm": {"ε1": 2.2, "ε2": 30}, "interband_ε2": {"0.5 eV": 63, "0.75 eV": 40, "1 eV": 42, "1.25 eV": 44, "1.5 eV": 33, "2 eV": 29, "3 eV": 26, "5 eV": 16}, "colour_CIELAB": {"L*": 81, "a*": 0, "b*": -1, "C*": 1}, "sunlight_absorbed_by_an_opaque_piece_percent": 35, "daylight_through_a_10_nm_film_percent": 14, "absorption_of_a_small_sphere_in_water_um2_per_um3": {"400 to 700 nm": 9.0, "700 to 1350 nm": 3.8}, "mean_interband_ε2_from_800_to_2500_nm": 42}, "ground_state": {"method": "r²SCAN", "program": "dft", "energy_above_hull_meV_per_atom": 169, "magnetic_order": "ferromagnetic", "kind_of_order_is_decided_in_this_method": false}, "notes_on_the_results": {"notes": ["The mean ε₁ first rises through zero at 1.77 eV, but with an ε₂ of 30 that is too damped to count as a plasmon. The lowest zero that is sharp, or has little loss, is the plasmon at 11.16 eV.", "The mean ε₂ of the transitions between bands is already over 1 at 0.3 eV, the lowest energy that is looked at, so no onset is given. A clear window, in which it stays under 1 just above the plasmon, is looked for only where the plasmon lies under 5 eV.", "The absorption of a small sphere of it in water has no strong, clear peak between 0.5 and 5 eV, but rises to 33 μm² per μm³ by 5 eV. The sphere's plasmon needs ε₁ near −3.5 and a small ε₂.", "The remaining notes are on the crystal's structure and ground state.", "The magnetic order is undecided, since the lowest states are too close to rank with confidence. DFT often gives a metal weak moments that the real one lacks, so this one's may not be real."]}, "run_times": {"this_property": ["r²SCAN single point with independent-particle optics (4 atoms, 15×15×15 k-mesh, 68 bands, k·p interpolation between the k-points, spin-polarised): 1.9 min on 4 vCPUs (Intel Xeon)."]}}